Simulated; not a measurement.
{"series": "Co in the voids of amorphous W–N", "what_changes": "the share of N", "about": "These values are gathered from the members' own records, and the series may have further members that aren't given here. A pair of members is compared in the methods that have both. The methods disagree on it if two put it in opposite orders, each by more than any stated margin, and it's otherwise too close to tell if one is within that margin. Signs are counted likewise. A percentage is null where the mean size is within the margin. Agreement between methods doesn't show that they're right.", "quantities": [{"quantity": "the mean solution energy of an extra atom that was put into a void, against its element, in eV", "methods_and_checks": ["Plane-wave PAW DFT, on paths that a learned potential proposed, in cells of 100 to 120 atoms that learned potentials quenched. The other methods are single points on them, and PBEsol's and RPBE's are scaled to their own volumes. This missed its check. It rests on three loose measurements of Cu's activation energy, with a mark of 25% on average. The last probably includes the energy of solution, and our mean top over the element is 58% under it. We found no value that we could use for amorphous Ta–N, Ta–Si–N, Ti–Si–N, W–N or a carbide. In 32 scored cases in metallic glasses the same barrier was on average 53% off, and too low in all. So these single hops' barriers and rates shouldn't be taken for those of long-range diffusion. No solution energy was checked. Sites differ, so in nitrides and carbides a case's mean solution energy has a standard error of about 0.24 eV (34% of its typical size), and its mean barrier one of 0.23 eV (18%). In other hosts those are 0.16 eV (26%) and 0.18 eV (16%)."]}, {"quantity": "the mean barrier of the lowest single hop that was found from where it came to rest, in eV", "methods_and_checks": ["Plane-wave PAW DFT, on paths that a learned potential proposed, in cells of 100 to 120 atoms that learned potentials quenched. The other methods are single points on them, and PBEsol's and RPBE's are scaled to their own volumes. This missed its check. It rests on three loose measurements of Cu's activation energy, with a mark of 25% on average. The last probably includes the energy of solution, and our mean top over the element is 58% under it. We found no value that we could use for amorphous Ta–N, Ta–Si–N, Ti–Si–N, W–N or a carbide. In 32 scored cases in metallic glasses the same barrier was on average 53% off, and too low in all. So these single hops' barriers and rates shouldn't be taken for those of long-range diffusion. No solution energy was checked. Sites differ, so in nitrides and carbides a case's mean solution energy has a standard error of about 0.24 eV (34% of its typical size), and its mean barrier one of 0.23 eV (18%). In other hosts those are 0.16 eV (26%) and 0.18 eV (16%)."], "members": [{"member": "amorphous W₄N"}, {"member": "amorphous W₂N"}, {"member": "amorphous WN"}]}, {"quantity": "the mean energy at that hop's top, against the guest's element, in eV", "methods_and_checks": ["Plane-wave PAW DFT, on paths that a learned potential proposed, in cells of 100 to 120 atoms that learned potentials quenched. The other methods are single points on them, and PBEsol's and RPBE's are scaled to their own volumes. This missed its check. It rests on three loose measurements of Cu's activation energy, with a mark of 25% on average. The last probably includes the energy of solution, and our mean top over the element is 58% under it. We found no value that we could use for amorphous Ta–N, Ta–Si–N, Ti–Si–N, W–N or a carbide. In 32 scored cases in metallic glasses the same barrier was on average 53% off, and too low in all. So these single hops' barriers and rates shouldn't be taken for those of long-range diffusion. No solution energy was checked. Sites differ, so in nitrides and carbides a case's mean solution energy has a standard error of about 0.24 eV (34% of its typical size), and its mean barrier one of 0.23 eV (18%). In other hosts those are 0.16 eV (26%) and 0.18 eV (16%)."], "members": [{"member": "amorphous W₄N"}, {"member": "amorphous W₂N"}, {"member": "amorphous WN"}]}]}